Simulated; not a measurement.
{"material": "amorphous SiO₂/largely crystalline HfO₂ with an oxide layer of 50% Al and 50% Ga", "family": "dipole layers between amorphous silica and largely crystalline hafnia", "design": {"dopant": "Ga", "codopant": "Al", "share": 50}, "added_cations_1e14_per_cm2": {"Al": 3.63, "Ga": 3.63}, "method": "Learned potentials made this structure. NEP89 quenched the two films, and PET-MAD relaxed them, and then, with every mass set to 25 u, melted the middle of the stack at 5000 K, held it at 3200 K for 4.5 ps, cooled it to 1400 K in 9 ps and then to 100 K, and relaxed it. r²SCAN at 500 eV (PAW, Γ point, dipole correction) then relaxed it for up to 12 steps, towards 0.12 eV/Å. Atoms tagged 0 stayed where the potentials put them, and those tagged 2 moved as one body. The undoped stacks' and crystalline oxides' values were calculated beforehand in the DFT code, with the same PAW files. A threshold shift is the vacuum step of a blank, which is the same stack with a layer of HfO₂, less this stack's.", "check_against_measurements": "This method missed its check: for six elements, differences between mean shifts were 0.32 V off, where 0.25 was allowed and predicting no change gives 0.44. That supports a large change's direction, and not its size. The other quantities are unchecked. Measured with Al alone, in other stacks: +40 mV for each 10¹⁴/cm² (Suarez-Segovia et al., IEEE Electron Device Letters), and +0.12 V for 0.56 nm of its oxide (Zheng et al., IEEE Transactions on Electron Devices, 2022). No measured shift was compared for Ga.", "limits": "There is no silicon channel, gate metal or fixed charge, and the layer was put at the interface by hand. The potentials have no explicit long-range electrostatics. PET-MAD's energies favour large dipoles more than r²SCAN's do, so it probably exaggerates differences between layers. The slab's free faces can set its gap. The melt's height is fixed by an assumed volume for each oxide, which the added thickness mostly repeats.", "note": "This is one small glass. Its step scatters from glass to glass by 0.6 to 1.2 V, depending on the layer, so only the mean of many is a prediction. A state's shares are as the DFT code divides it among the atoms, and another division would give other shares.", "zero_of_the_shifts": "The blank only adds HfO₂ to HfO₂, which should shift nothing, yet its vacuum step lies 0.26 ± 0.05 V from that of the stack with no layer, for an unknown cause. So the zero of these shifts is unsure by about that much, and those from the blank were mostly more negative than the measured ones.", "threshold_shift_of_all_cells_V": {"mean": 0.173, "standard_error": 0.076, "cells": 128, "mean_from_the_stack_with_no_layer": 0.437}, "r2SCAN": {"vacuum_step_hafnia_less_silica_eV": -1.386, "slab_gap_eV": 4.343, "highest_filled_state_shares": {"Si": 0.0, "O": 0.94, "Hf": 0.04, "Ga": 0.01, "Al": 0.01}, "lowest_empty_state_shares": {"Si": 0.0, "O": 0.42, "Hf": 0.55, "Ga": 0.02, "Al": 0.0}, "threshold_shift_V": -0.546, "largest_force_left_eV_per_angstrom": 0.052, "dopants": {"Al": {"effective_coordination_number": 4.09, "oxygen_bond_angstrom": 1.777, "share_of_its_oxygens_on_Si": 0.43, "share_of_its_oxygens_on_Hf": 0.43}, "Ga": {"effective_coordination_number": 4.6, "oxygen_bond_angstrom": 1.9, "share_of_its_oxygens_on_Si": 0.31, "share_of_its_oxygens_on_Hf": 0.38}}, "Si_O_Si_bridges": 43, "oxygens_on_one_Si": 10, "O_O_bonds": 0}, "structure_from_the_learned_potentials": {"cell_angstrom": [10.5, 10.5, 28.0], "elements": "Si O O O O Si Si O O O Si O Si O O Si Si O Si Si O O O O O O O Si O O Si O O O O O O O Si O Si Si O O Si O Si O O O O Si O O O O Si O O O Si O O Si O O Si O O Si Si Si O Hf Hf O O O O O O O O Hf O Hf O O O O O Hf O Hf O Hf O O O O O Hf Hf O O Hf Hf O O O O O Hf Hf O O O O Hf Hf O O O O Hf Hf O O O O Hf Hf O O Hf Hf O Hf Hf O O O Hf O O Ga Ga Al O O Al Al Ga O O Ga O O O O O O O Al", "tags": "00000101101101110010101010110010110000110110010101101101111000011010010022122212111111222121212112212111221211122211112212211211122222211221221111111111111111111111", "positions_angstrom": [[2.89, 8.423, 5.679], [7.888, 6.806, 6.027], [8.286, 2.009, 7.005], [9.665, 8.575, 5.531], [4.387, 8.602, 5.103], [9.159, 2.312, 12.394], [6.776, 9.222, 8.56], [4.107, 3.422, 9.422], [10.252, 5.237, 10.587], [8.072, 8.752, 7.696], [0.628, 8.547, 10.727], [9.968, 7.707, 9.926], [1.938, 3.24, 6.746], [6.871, 0.138, 9.333], [5.213, 4.894, 15.272], [9.294, 6.231, 9.738], [1.843, 8.073, 8.22], [3.144, 2.26, 6.266], [9.996, 5.068, 12.214], [1.388, 6.0, 6.221], [6.023, 2.356, 10.452], [4.971, 0.527, 5.514], [0.806, 8.313, 12.333], [1.742, 9.541, 5.322], [4.713, 2.322, 15.202], [8.966, 5.626, 8.215], [7.907, 6.331, 10.568], [4.828, 3.722, 14.28], [0.643, 9.047, 7.679], [0.4, 2.81, 6.442], [0.371, 1.153, 10.031], [2.182, 4.626, 5.983], [5.656, 5.314, 10.148], [3.272, 3.647, 13.622], [7.006, 9.18, 5.268], [5.868, 2.868, 5.958], [1.496, 6.551, 7.752], [10.315, 5.756, 5.923], [4.318, 7.336, 12.908], [6.267, 8.015, 9.549], [8.16, 8.385, 6.102], [5.5, 1.019, 9.455], [10.165, 2.16, 13.607], [10.125, 0.452, 6.051], [8.85, 5.644, 6.592], [1.905, 1.75, 10.13], [0.329, 9.528, 6.141], [1.984, 8.198, 9.822], [4.987, 1.571, 8.017], [9.877, 1.961, 10.976], [0.945, 4.83, 12.989], [9.874, 1.693, 7.023], [0.374, 10.117, 10.482], [4.362, 0.19, 10.184], [2.157, 7.042, 5.243], [5.668, 7.165, 11.988], [6.361, 6.743, 10.58], [2.404, 4.137, 11.069], [9.436, 6.364, 12.944], [5.635, 9.435, 7.433], [4.702, 1.822, 6.425], [6.578, 3.609, 8.319], [3.113, 8.473, 7.296], [2.499, 4.678, 12.584], [8.885, 3.911, 12.328], [1.97, 3.516, 8.331], [2.556, 3.2, 9.782], [10.328, 1.296, 8.508], [8.047, 4.34, 6.128], [5.633, 3.812, 9.597], [7.188, 3.207, 6.85], [5.518, 9.542, 5.82], [3.54, 2.068, 21.069], [0.04, 0.598, 22.462], [1.729, 7.334, 17.168], [7.036, 2.068, 21.073], [5.285, 4.555, 22.839], [5.291, 6.996, 22.89], [5.257, 9.107, 19.205], [5.292, 9.805, 22.835], [6.692, 1.032, 17.662], [3.877, 1.107, 17.81], [8.774, 8.533, 19.22], [3.406, 9.883, 18.734], [7.772, 1.514, 12.538], [0.079, 4.755, 18.711], [0.037, 4.596, 20.882], [0.034, 7.319, 21.076], [0.045, 9.847, 20.878], [5.616, 8.475, 16.629], [1.792, 9.802, 22.833], [5.391, 6.502, 16.454], [3.537, 4.596, 20.883], [3.51, 4.964, 18.742], [0.038, 2.07, 21.076], [7.126, 4.844, 18.722], [1.768, 8.637, 19.232], [3.538, 7.317, 21.079], [8.786, 4.555, 22.837], [7.312, 6.15, 16.98], [7.042, 7.315, 21.07], [1.978, 2.274, 17.462], [8.912, 7.286, 17.314], [3.489, 3.615, 17.252], [1.792, 1.744, 22.885], [3.541, 0.598, 22.46], [5.281, 2.476, 17.293], [8.784, 7.0, 22.897], [0.336, 10.031, 14.491], [5.84, 3.619, 13.052], [0.052, 3.14, 17.367], [3.544, 9.842, 20.878], [7.038, 5.849, 22.466], [8.786, 3.185, 21.364], [5.33, 3.401, 19.162], [1.75, 5.986, 18.864], [8.872, 5.898, 18.938], [1.835, 3.457, 19.227], [7.037, 0.6, 22.464], [8.788, 8.435, 21.361], [2.283, 0.562, 12.86], [1.786, 4.552, 22.838], [8.792, 9.808, 22.83], [5.354, 5.884, 18.533], [8.655, 2.127, 17.592], [1.787, 8.433, 21.361], [0.132, 8.778, 17.203], [8.889, 0.623, 18.89], [1.512, 0.654, 18.556], [5.286, 1.748, 22.892], [5.287, 3.188, 21.364], [5.291, 8.433, 21.363], [1.782, 6.994, 22.891], [7.039, 9.845, 20.881], [0.033, 5.848, 22.467], [7.107, 9.793, 18.581], [0.056, 6.083, 17.02], [1.789, 3.186, 21.362], [3.535, 5.847, 22.469], [8.763, 3.392, 19.23], [8.786, 1.748, 22.891], [7.039, 4.593, 20.882], [10.496, 9.894, 18.858], [7.144, 3.478, 17.166], [3.352, 6.052, 12.651], [1.932, 9.319, 13.719], [3.735, 10.484, 11.852], [6.174, 2.087, 12.339], [9.193, 7.816, 15.218], [9.586, 0.973, 16.142], [0.34, 1.258, 14.839], [4.259, 8.923, 15.666], [9.522, 9.57, 15.755], [3.504, 10.138, 14.773], [4.8, 1.122, 12.855], [10.496, 7.336, 13.991], [8.062, 9.198, 16.941], [3.421, 6.265, 17.003], [4.605, 7.527, 14.518], [1.927, 1.769, 15.449], [3.062, 8.914, 17.022], [1.59, 7.676, 14.904], [3.537, 8.704, 12.456], [3.384, 1.32, 14.233]]}, "structure_after_r2SCAN": {"cell_angstrom": [10.5, 10.5, 28.0], "elements": "Si O O O O Si Si O O O Si O Si O O Si Si O Si Si O O O O O O O Si O O Si O O O O O O O Si O Si Si O O Si O Si O O O O Si O O O O Si O O O Si O O Si O O Si O O Si Si Si O Hf Hf O O O O O O O O Hf O Hf O O O O O Hf O Hf O Hf O O O O O Hf Hf O O Hf Hf O O O O O Hf Hf O O O O Hf Hf O O O O Hf Hf O O O O Hf Hf O O Hf Hf O Hf Hf O O O Hf O O Ga Ga Al O O Al Al Ga O O Ga O O O O O O O Al", "tags": "00000101101101110010101010110010110000110110010101101101111000011010010022122212111111222121212112212111221211122211112212211211122222211221221111111111111111111111", "positions_angstrom": [[2.89, 8.423, 5.679], [7.888, 6.806, 6.027], [8.286, 2.009, 7.005], [9.665, 8.575, 5.531], [4.387, 8.602, 5.103], [9.158, 2.33, 12.348], [6.776, 9.222, 8.56], [4.103, 3.373, 9.493], [10.243, 5.205, 10.546], [8.072, 8.752, 7.696], [0.615, 8.548, 10.683], [9.965, 7.695, 9.898], [1.938, 3.24, 6.746], [6.903, 0.137, 9.322], [5.256, 4.906, 15.121], [9.291, 6.222, 9.72], [1.843, 8.073, 8.22], [3.144, 2.26, 6.266], [9.972, 5.072, 12.169], [1.388, 6.0, 6.221], [6.062, 2.331, 10.409], [4.971, 0.527, 5.514], [0.827, 8.29, 12.271], [1.742, 9.541, 5.322], [4.766, 2.337, 15.019], [8.966, 5.626, 8.215], [7.9, 6.311, 10.537], [4.84, 3.752, 14.125], [0.643, 9.047, 7.679], [0.4, 2.81, 6.442], [0.358, 1.149, 10.023], [2.182, 4.626, 5.983], [5.636, 5.317, 10.084], [3.274, 3.68, 13.515], [7.006, 9.18, 5.268], [5.868, 2.868, 5.958], [1.496, 6.551, 7.752], [10.315, 5.756, 5.923], [4.309, 7.335, 12.806], [6.263, 8.01, 9.526], [8.16, 8.385, 6.102], [5.527, 1.006, 9.426], [10.221, 2.19, 13.508], [10.125, 0.452, 6.051], [8.85, 5.644, 6.592], [1.895, 1.73, 10.127], [0.329, 9.528, 6.141], [1.987, 8.212, 9.814], [4.987, 1.571, 8.017], [9.844, 1.987, 10.919], [0.92, 4.876, 12.968], [9.874, 1.693, 7.023], [0.335, 10.115, 10.476], [4.382, 0.144, 10.096], [2.157, 7.042, 5.243], [5.673, 7.144, 11.934], [6.36, 6.725, 10.528], [2.319, 4.166, 11.015], [9.409, 6.4, 12.821], [5.635, 9.435, 7.433], [4.702, 1.822, 6.425], [6.578, 3.609, 8.319], [3.113, 8.473, 7.296], [2.463, 4.71, 12.52], [8.857, 3.923, 12.308], [1.97, 3.516, 8.331], [2.537, 3.181, 9.778], [10.328, 1.296, 8.508], [8.047, 4.34, 6.128], [5.628, 3.796, 9.591], [7.188, 3.207, 6.85], [5.518, 9.542, 5.82], [3.586, 2.087, 20.85], [0.085, 0.616, 22.244], [1.786, 7.341, 16.986], [7.082, 2.086, 20.855], [5.331, 4.574, 22.62], [5.337, 7.015, 22.671], [5.294, 9.126, 19.005], [5.338, 9.823, 22.617], [6.747, 1.041, 17.447], [3.936, 1.119, 17.613], [8.819, 8.544, 19.003], [3.444, 9.905, 18.539], [7.786, 1.517, 12.542], [0.131, 4.768, 18.496], [0.083, 4.614, 20.663], [0.08, 7.338, 20.858], [0.091, 9.865, 20.659], [5.699, 8.505, 16.461], [1.838, 9.82, 22.614], [5.455, 6.533, 16.28], [3.583, 4.615, 20.665], [3.567, 4.977, 18.534], [0.084, 2.089, 20.857], [7.187, 4.854, 18.509], [1.807, 8.651, 19.022], [3.584, 7.335, 20.861], [8.832, 4.574, 22.619], [7.37, 6.159, 16.786], [7.088, 7.334, 20.852], [2.033, 2.287, 17.29], [8.968, 7.292, 17.122], [3.537, 3.626, 17.048], [1.838, 1.762, 22.667], [3.586, 0.616, 22.242], [5.338, 2.489, 17.097], [8.83, 7.018, 22.678], [0.387, 10.04, 14.334], [5.826, 3.65, 12.874], [0.109, 3.151, 17.168], [3.59, 9.86, 20.66], [7.084, 5.868, 22.247], [8.832, 3.204, 21.146], [5.379, 3.417, 18.948], [1.798, 5.992, 18.667], [8.928, 5.908, 18.741], [1.89, 3.471, 19.021], [7.083, 0.618, 22.246], [8.833, 8.454, 21.143], [2.305, 0.562, 12.748], [1.831, 4.57, 22.619], [8.838, 9.827, 22.611], [5.419, 5.9, 18.345], [8.699, 2.133, 17.398], [1.833, 8.451, 21.143], [0.188, 8.782, 17.004], [8.926, 0.638, 18.697], [1.564, 0.659, 18.36], [5.332, 1.767, 22.673], [5.333, 3.206, 21.145], [5.337, 8.452, 21.144], [1.828, 7.013, 22.673], [7.084, 9.864, 20.662], [0.079, 5.866, 22.249], [7.144, 9.807, 18.365], [0.111, 6.09, 16.824], [1.835, 3.204, 21.143], [3.581, 5.866, 22.25], [8.812, 3.404, 19.014], [8.832, 1.767, 22.672], [7.085, 4.612, 20.664], [10.535, 9.914, 18.644], [7.197, 3.488, 16.956], [3.323, 6.076, 12.549], [1.986, 9.31, 13.624], [3.743, 10.472, 11.748], [6.198, 2.084, 12.269], [9.244, 7.818, 15.05], [9.675, 0.965, 15.998], [0.416, 1.255, 14.697], [4.328, 8.944, 15.523], [9.557, 9.578, 15.566], [3.569, 10.147, 14.633], [4.816, 1.121, 12.727], [10.541, 7.332, 13.841], [8.12, 9.221, 16.739], [3.488, 6.284, 16.832], [4.622, 7.533, 14.4], [2.0, 1.767, 15.287], [3.122, 8.919, 16.844], [1.64, 7.673, 14.765], [3.539, 8.699, 12.346], [3.43, 1.321, 14.094]]}, "run_times": ["melt and quench of 2 cells with the learned potential PET-MAD, 64 runs (164 atoms): 2,013 to 5,082 s each on 4 vCPUs (AMD EPYC, Intel Xeon).", "r²SCAN relaxation, 128 runs (164 atoms): 107 to 628 s each on 16 vCPUs (AMD EPYC, Intel Xeon).", "HSE06 single point, 4 runs (164 atoms): 346 to 918 s each on 16 vCPUs (AMD EPYC, Intel Xeon)."]}